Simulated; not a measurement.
{"step": "AlCpCl2* → AlCl2* + (Cp)*", "abbreviations": {"Cp": "cyclopentadienyl, C5H5"}, "face": "IrAl(110)", "about": "Part of a network of reactions for the thermal atomic layer deposition of IrAl on itself. The slab was cut from the crystal at rev-vdW-DF2's lattice (a = 3.006 Å), and is 6.5 Å thick, with its lowest 50% of atoms held and Al and Ir outermost. In rev-vdW-DF2 it had the lowest surface energy, by only 1 to 3%, of 8 endings of 5 low-index faces that aren't polar, each in its smallest cell, at chemical potentials midway between those of the film's equilibria with its two neighbouring solids. In rev-vdW-DF2's tests of this slab with Cl, CO and an adatom, a finer k-mesh than the energies' moved an energy of adsorption by up to 0.04 eV (2.2%), a wider cell (where the site was the same) by 0.02 eV (1.0%), and more held layers by 0.08 eV (4.1%), where the percentages are of those energies' mean size.", "method": "Plane-wave PAW DFT in our DFT code. rev-vdW-DF2 made the structures and vibrations, from starts that learned potentials proposed, and r²SCAN+rVV10, optB88-vdW and RPBE are single points on those structures. optB88-vdW is close kin to rev-vdW-DF2, so their agreement shows little, and RPBE has no dispersion, so it binds large fragments too weakly. A star marks what is adsorbed. Each fragment is alone in its cell on a clean face, where a film that grows is crowded and rough. Energies are electronic, with no zero-point energy unless they say so. The slab is Al32Ir32, with its lowest 32 atoms held, in a cell of 1.02 nm² by 22.5 Å, with a dipole correction. Its k-mesh is 2×2 shifted for structures and 3×3 for energies, which are extrapolated from a Gaussian smearing of 0.2 eV. Each energy had a search for lower electronic states. rev-vdW-DF2's also tested for a magnet, and the other methods have spin only where it found one. Wavenumbers are with the slab held still, so by the reduced mass the stretch of a bond to one of its atoms is too low, by up to about half where that atom is much the lighter. Reactants and products are each at their lowest found, and apart, from runs that aren't among those timed here. Free molecules and solids were relaxed in rev-vdW-DF2 too, in cells and meshes of their own, and each method has one cutoff for them and the slab. Atoms count as bonded within 1.22 times the sum of their covalent radii plus 0.1 Å, and hollows of different stacking aren't told apart.", "search": "The learned potential PET-MAD began 32 scans, and refined the lowest, which it also tried at 24 other places. Another learned potential climbed from 32 copies of the lowest tops. DFT tried 3 of the lowest paths, and a lower one may exist. Moves between sites and conformers are taken to be faster than the step. One calculator jumped between all these structures, which is the likely cause of any warning on its trajectory's energy.", "known_errors": ["Against 15 barriers of small molecules on Ru, Rh, Ir and NiAl, derived from measurements (three are those of functionals that match molecular beams, one of them RPBE), the mean absolute error was 0.41 eV (46% of the mean size) in rev-vdW-DF2, 0.50 (55%) in r²SCAN+rVV10, 0.35 (39%) in optB88-vdW and 0.16 (18%) in RPBE. On average rev-vdW-DF2 put the 7 from the gas 0.56 eV (77%) too low, the 5 splittings on the surface 0.29 eV (31%) too low and the 3 recombinations 0.28 eV (22%) too high. In rev-vdW-DF2, 29 differences between them of over 0.2 eV (0.87 on average) were 58% off, and 86% had the right sign. So rev-vdW-DF2 missed our pass mark (0.2 eV and 25%, with differences under 50% off and 85% right in sign). RPBE met it. Trends between faces are barely tested. No measured case had a halogen, a precursor or a large ligand, or was on Mo or a silicide.", "In all 26 whole reactions that were checked against tabulated enthalpies (of metal halides, carbonyls and RuO₄), all four methods put the way from the gaseous precursor to the film too far uphill, by a mean 1.6 to 1.9 eV a molecule (47% to 57% of the mean size). Their spread doesn't show this error, and how it's shared among the steps is unknown.", "A random 162 steps were searched again on PET-MAD alone, about three times as hard and from another seed. In rev-vdW-DF2 its top was over 0.1 eV lower (about 14% of a typical barrier) in 24, and that much higher in 11. Only 10 of the lower ones were converged saddles that lead to the products, and those were at most 0.5 eV lower.", "As a test of the program alone, VASP made r²SCAN+rVV10 single points on the same structures for 1099 steps of smaller fragments without spin. Its barriers differed from our DFT code's by a mean 0.004 eV (0.6% of their mean size), and by at most 0.03."], "outcome": "The top is a saddle that was converged on DFT's forces, with a negative curvature along its mode. DFT relaxations from its two sides gave the structures before and after it. Those could stop at 0.05 eV/Å, so either may be a shelf and no true minimum.", "top_above_the_reactants_eV": {"r²SCAN+rVV10": 1.05, "optB88-vdW": 0.81, "RPBE": 0.81}, "top_above_the_free_molecule_eV": {"r²SCAN+rVV10": -2.51, "optB88-vdW": -2.11, "RPBE": -0.52, "signs": "agree"}, "reaction_energy_eV": {"rev-vdW-DF2": 0.13, "r²SCAN+rVV10": 0.32, "optB88-vdW": 0.02, "RPBE": -0.14, "range": "0.46 eV, 302% of their mean size (0.30 eV without RPBE)", "signs": "differ, but only by RPBE's"}, "rates": {"about": "By transition-state theory, at kT/h over the highest in free energy of the top and the two sides, with no tunnelling, diffusion or count of equivalent paths. Where two fragments meet, a constant is per site, and is to be multiplied by both coverages. The adsorbate's atoms vibrate harmonically on a rigid slab, with imaginary modes and those under 50 cm⁻¹ raised to that, which understates the entropy of what is loosely bound.", "°C": [200, 300, 400], "forward": {"rev-vdW-DF2_zero_point_change_to_the_top_eV": -0.06, "rev-vdW-DF2_prefactor_over_the_top_at_300_°C_per_s": "1.8e+14", "log10_rate_constant_per_s": {"rev-vdW-DF2": [5.2, 6.9, 8.1], "r²SCAN+rVV10": [3.6, 5.6, 6.9], "optB88-vdW": [6.2, 7.7, 8.8], "RPBE": [6.2, 7.7, 8.7], "range": [2.6, 2.1, 1.9], "range_without_RPBE": [2.6, 2.1, 1.9]}}, "backward": {"rev-vdW-DF2_zero_point_change_to_the_top_eV": -0.05, "rev-vdW-DF2_prefactor_over_the_top_at_300_°C_per_s": "1.0e+13", "log10_rate_constant_per_s": {"rev-vdW-DF2": [5.3, 6.7, 7.7], "r²SCAN+rVV10": [5.7, 7.1, 8.0], "optB88-vdW": [5.1, 6.6, 7.6], "RPBE": [3.4, 5.1, 6.3], "range": [2.3, 2.0, 1.7], "range_without_RPBE": [0.6, 0.5, 0.4]}}, "from_the_gas": {"about": "Of an ideal gas that is trapped at every collision, and then either leaves or takes this step, on 15 sites a nm².", "collisions_per_site_and_s_at_10_Pa": [6300.0, 5700.0, 5300.0], "log10_chance_per_collision": {"rev-vdW-DF2": [0.0, 0.0, 0.0], "r²SCAN+rVV10": [0.0, 0.0, 0.0], "optB88-vdW": [0.0, 0.0, 0.0], "RPBE": [-0.1, -0.5, -1.0], "range": [0.1, 0.5, 1.0], "range_without_RPBE": [0.0, 0.0, 0.0]}}}, "in_rev-vdW-DF2": {"apart": {"AlCpCl2*": "Al to 1 Al and 1 Ir; C to 1 Ir (×4); C to 1 Al; Cl to 1 Ir", "AlCl2*": "Al to 2 Al and 2 Ir; Cl to 1 Al", "(Cp)*": "C to 1 Ir (×3); C to 1 Al"}, "along_the_path": {"before": {"eV_against_the_top_on_the_structures_mesh": -0.85, "parting_Al1–C10_Å": 2.14, "bonded": "Al to 1 Al and 1 Ir; C to 1 Ir (×4); C to 1 Al; Cl to 1 Ir"}, "top": {"eV_against_the_top_on_the_structures_mesh": 0.0, "parting_Al1–C10_Å": 3.54, "bonded": "Al to 1 Al and 1 Ir; C to 1 Ir (×3); C to 1 Al (×2)"}, "after": {"eV_against_the_top_on_the_structures_mesh": -0.55, "parting_Al1–C10_Å": 4.12, "bonded": "Al to 1 Al and 1 Ir; C to 1 Ir (×3); C to 1 Al; Cl to 1 Ir"}}, "at_the_top": {"bonds_to_the_slab_Å": {"Al1–Ir(s)": [2.35], "Al1–Al(s)": [3.07], "C2–Ir(s)": [2.35], "C4–Ir(s)": [2.37], "C6–Al(s)": [2.44], "C8–Ir(s)": [2.29], "C10–Al(s)": [2.37]}, "own_bonds_Å": {"C2–C4": 1.45, "C4–C6": 1.45, "C6–C8": 1.44, "C2–C10": 1.45, "C8–C10": 1.45, "Al1–Cl12": 2.23, "Al1–Cl13": 2.12}, "bader_charge_e": 0.03, "bader_charges_e": {"Al1": 2.07, "C2": -0.11, "C4": -0.12, "C6": -0.23, "C8": -0.1, "C10": -0.29, "Cl12": -0.74, "Cl13": -0.81}, "work_function_eV": {"clean": 5.22, "with_it": 4.89}, "d_band_centre_of_the_bonded_atoms_when_clean_eV": -1.69, "largest_move_of_a_slab_atom_Å": 0.12, "wavenumbers_cm-1": "132i 19 28 79 94 107 114 118 128 161 167 227 288 388 534 540 558 612 703 775 779 799 855 879 945 960 1006 1033 1039 1225 1280 1288 1345 1358 3074 3090 3100 3107 3115", "structure_Å": "Al1 0.00 0.00 2.10; C2 3.04 -2.27 2.06; H3 2.09 -2.64 2.43; C4 4.26 -3.06 2.06; H5 4.32 -4.09 2.41; C6 5.38 -2.14 2.12; H7 6.39 -2.41 2.42; C8 4.88 -0.80 2.11; H9 5.43 0.05 2.53; C10 3.43 -0.87 2.11; H11 2.82 -0.06 2.52; Cl12 1.15 1.86 2.56; Cl13 -0.63 -0.88 3.92; Al(s) -1.00 1.91 -0.10; Ir(s) -0.06 -0.55 -0.19; Ir(s) 3.37 -3.03 -0.14; Al(s) 6.02 -3.05 -0.06; Ir(s) 5.14 -0.56 -0.15; Al(s) 2.49 -0.56 -0.04"}}, "notes": ["No barrier was sought between the gas and its adsorbed state."], "doubts": ["Some of these results are doubtful; see the notes after them."], "notes_on_the_results": {"doubts": ["AlCpCl2* has a ring that lies on the slab, and holds its Al by only one carbon, so it's well on the way to splitting."]}, "run_times": ["a search for a fragment's poses with the learned potential PET-MAD (77 atoms): 420 s on 16 vCPUs (AMD EPYC).", "a search for a step's saddles with the learned potential PET-MAD (77 atoms): 719 s on 16 vCPUs (AMD EPYC).", "rev-vdW-DF2 search for a saddle and its ends in our DFT code, with the learned potential PET-MAD choosing the steps, 2 runs (77 atoms): 126 to 1,383 s each on 16 vCPUs (Intel Xeon).", "rev-vdW-DF2 relaxation of a slab in our DFT code (64 atoms): 18 s on 16 vCPUs (AMD EPYC).", "rev-vdW-DF2 single point on a slab in our DFT code, with a search for lower electronic states, 3 runs (64 to 77 atoms): 18 to 173 s each on 16 vCPUs (AMD EPYC).", "r²SCAN+rVV10 single point on a slab in our DFT code, with a search for lower electronic states, 2 runs (64 to 77 atoms): 67 to 173 s each on 16 vCPUs (AMD EPYC, Intel Xeon).", "optB88-vdW single point on a slab in our DFT code, with a search for lower electronic states, 2 runs (64 to 77 atoms): 24 to 34 s each on 16 vCPUs (AMD EPYC).", "RPBE single point on a slab in our DFT code, with a search for lower electronic states, 2 runs (64 to 77 atoms): 18 to 21 s each on 16 vCPUs (AMD EPYC).", "searches for saddles and their ends with a learned potential, and not DFT (77 atoms): 7 s on one shared H100.", "rev-vdW-DF2 force constants of an adsorbate by finite differences in our DFT code, 3 runs (77 atoms): 329 to 439 s each on 16 vCPUs (AMD EPYC, Intel Xeon)."]}